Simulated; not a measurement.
{"formula": "C18H16O5", "space_group": "P-1", "property": "spin–orbit splittings at the band edges", "method": {"name": "r²SCAN with spin–orbit coupling", "program": "dft", "known_error": "In our tests on 11 semiconductors with no atom heavier than tellurium, r²SCAN's split-off energies were typically 5% under the measured ones (in Carrier and Wei, arXiv:cond-mat/0403409), while its gaps are usually too narrow, and its spin splittings have had only one test against measurement (Sakano et al., arXiv:1205.3005)."}, "notes": ["The bands, and so the gap, were made self-consistent with spin–orbit coupling, with no atom moved.", "The crystal has an inversion, which with time reversal keeps every level twofold, so no band's spins are split.", "Coordinates of k are in the reciprocal axes of the conventional cell.", "The remaining notes are on the crystal's structure and ground state.", "In a crystal of molecules, the gap in r²SCAN+rVV10 was typically 35 to 45% narrower than by G₀W₀ in our tests."], "values": {"r²SCAN_gap_without_the_coupling_eV": 3.06, "r²SCAN_gap_with_the_coupling_eV": 3.06, "valence_top_at": "near k = (0.33, −0.17, 0.17)", "conduction_bottom_at": "zone-boundary point k = (0, 0, 0.5)", "valence_spin_splitting_meV": 0, "valence_spin_splitting_coefficient_α_eV_Å": 0, "conduction_spin_splitting_meV": 0, "conduction_spin_splitting_coefficient_α_eV_Å": 0}, "structure": {"cell": {"a": 8.449, "b": 10.197, "c": 10.064, "alpha": 63.7, "beta": 72.29, "gamma": 65.85}, "sites": [["C", "2i", 0.0073, 0.1958, 0.4429], ["C", "2i", 0.0855, 0.8931, 0.8461], ["C", "2i", 0.1486, 0.0133, 0.807], ["C", "2i", 0.1813, 0.4838, 0.0787], ["C", "2i", 0.1755, 0.7445, 0.936], ["C", "2i", 0.223, 0.5861, 0.4379], ["C", "2i", 0.2519, 0.7241, 0.3967], ["C", "2i", 0.2543, 0.2483, 0.8335], ["C", "2i", 0.3017, 0.9888, 0.8541], ["C", "2i", 0.3257, 0.7183, 0.9869], ["C", "2i", 0.3543, 0.4648, 0.3981], ["C", "2i", 0.3666, 0.1177, 0.8121], ["C", "2i", 0.3888, 0.8397, 0.944], ["C", "2i", 0.4126, 0.7481, 0.308], ["C", "2i", 0.4426, 0.2067, 0.4115], ["C", "2i", 0.449, 0.8938, 0.2515], ["C", "2i", 0.4596, 0.3798, 0.7228], ["C", "2i", 0.4847, 0.52, 0.6824], ["H", "2i", 0.0332, 0.0867, 0.1912], ["H", "2i", 0.0424, 0.709, 0.6577], ["H", "2i", 0.083, 0.0916, 0.4185], ["H", "2i", 0.0893, 0.2269, 0.4818], ["H", "2i", 0.0779, 0.1288, 0.7381], ["H", "2i", 0.1083, 0.4115, 0.0912], ["H", "2i", 0.1034, 0.5653, 0.5071], ["H", "2i", 0.1196, 0.263, 0.8872], ["H", "2i", 0.1671, 0.4944, 0.1857], ["H", "2i", 0.3198, 0.4322, 0.0414], ["H", "2i", 0.3933, 0.6047, 0.0602], ["H", "2i", 0.3838, 0.1153, 0.4619], ["H", "2i", 0.3779, 0.6121, 0.7111], ["H", "2i", 0.438, 0.8308, 0.542], ["H", "2i", 0.4731, 0.236, 0.2904], ["H", "2i", 0.5078, 0.8192, 0.9802], ["O", "2i", 0.108, 0.6309, 0.9692], ["O", "2i", 0.1363, 0.8383, 0.4432], ["O", "2i", 0.2963, 0.3754, 0.7964], ["O", "2i", 0.313, 0.3349, 0.4478], ["O", "2i", 0.3377, 0.0168, 0.2566]], "relaxed_in": "r²SCAN+rVV10", "starting_structure": "a measured one from the Crystallography Open Database"}, "ground_state": {"method": "r²SCAN+rVV10", "program": "dft", "energy_above_hull_meV_per_atom": 249, "magnetic_order": "none"}, "notes_on_the_results": {"notes": ["Without the coupling, neither edge is a threefold level that lies clear of the other bands, so no split-off energy is given.", "The remaining notes are on the crystal's structure and ground state.", "Its volume ends 7% smaller than in the measured structure from which it began. The calculation leaves out thermal and zero-point expansion."]}, "run_times": {"this_property": ["r²SCAN single point, 2 runs (78 atoms): 14 s (3×3×3 k-mesh) and 45 s (64 k-points) on 16 vCPUs (Intel Xeon).", "r²SCAN single point with band energies, 2 runs (78 atoms, 3×3×3 k-mesh): 38 s (bands at 68 k-points) and 56 s (bands at 53 k-points) on 16 vCPUs.", "r²SCAN+SOC single point with band energies (78 atoms, 3×3×3 k-mesh, with a search for the band edges over many further k-points): 80 s on 16 vCPUs (Intel Xeon).", "Together these used 62 vCPU-minutes."]}}